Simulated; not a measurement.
{"material": "amorphous Si₃₆Al₃₅Y₂₉ oxide", "nominal_atomic_percent": {"Al": 13.06, "O": 62.69, "Si": 13.43, "Y": 10.82}, "how_its_cells_were_made": "The learned potential PET-MAD-S 1.6 cooled 6 melts of about 100 atoms (starting temperature 3600 to 4000 K) at 79 to 89 K/ps, with its pressure corrected to DFT's, to 45% of their starting temperature, and then to 300 K in a few ps. VASP, in r²SCAN+rVV10 without spin, then relaxed each glass's atoms and volume at 0 K. Springs kept the hot anions from pairing. So fast a quench leaves more disorder than a real glass has, and the composition may really crystallise or unmix.", "cell": "Number 1 of 6. One cell's values scatter about the glass's.", "atoms_in_the_cell": {"Al": 13, "O": 62, "Si": 13, "Y": 11}, "structure": {"method": "A learned potential's quench, last relaxed in r²SCAN+rVV10 by our DFT code.", "cubic_cell_side_angstrom": 10.787, "positions_angstrom": {"Al": [[4.59, 5.09, 2.05], [1.94, 2.88, 5.17], [2.62, 7.19, 0.99], [3.39, 6.45, 7.13], [1.2, 4.52, 10.44], [2.37, 1.71, 10.3], [0.02, 10.41, 10.49], [9.47, 1.05, 4.86], [3.36, 8.71, 5.22], [5.4, 0.89, 9.32], [6.0, 4.25, 4.34], [7.2, 3.5, 9.52], [5.72, 9.88, 7.35]], "O": [[1.41, 6.65, 4.07], [5.55, 2.81, 9.36], [6.84, 0.57, 10.3], [2.5, 3.38, 9.93], [2.79, 1.41, 5.63], [5.71, 9.51, 1.83], [3.71, 8.36, 0.11], [1.85, 9.62, 5.07], [9.09, 10.33, 4.06], [7.14, 7.28, 9.07], [9.1, 8.19, 2.54], [9.64, 2.4, 3.71], [0.92, 3.16, 6.74], [0.28, 0.85, 5.54], [0.41, 3.8, 0.94], [8.91, 4.62, 2.46], [1.88, 8.55, 1.87], [1.57, 0.01, 7.53], [5.29, 9.61, 9.04], [3.8, 3.52, 1.76], [3.46, 6.92, 5.4], [6.32, 4.58, 2.5], [4.98, 6.19, 7.92], [4.93, 5.82, 0.44], [2.38, 7.56, 7.98], [7.16, 4.53, 8.12], [7.99, 8.91, 0.38], [4.53, 5.15, 3.88], [4.24, 9.33, 6.58], [5.75, 4.6, 6.09], [6.91, 1.41, 2.56], [7.76, 3.98, 4.78], [6.42, 7.94, 3.92], [3.71, 0.66, 9.95], [5.66, 2.45, 4.66], [8.35, 2.28, 8.93], [7.28, 9.15, 6.99], [10.04, 7.12, 0.19], [2.32, 1.33, 1.27], [1.08, 9.19, 9.87], [7.57, 6.54, 1.21], [9.41, 10.74, 9.34], [3.14, 6.2, 2.41], [0.74, 1.21, 9.97], [10.07, 7.48, 4.94], [8.95, 1.42, 0.65], [0.38, 4.76, 8.86], [7.41, 6.7, 6.6], [2.77, 4.87, 7.67], [10.3, 4.78, 4.62], [10.58, 10.42, 1.49], [8.7, 1.52, 6.33], [4.21, 1.14, 2.89], [7.62, 4.13, 0.22], [9.48, 7.94, 7.81], [5.79, 0.85, 7.54], [3.96, 9.0, 3.6], [5.97, 10.52, 4.29], [1.82, 2.44, 3.42], [2.38, 4.53, 4.92], [0.61, 5.91, 6.62], [2.02, 6.07, 10.56]], "Si": [[5.73, 1.24, 3.59], [6.35, 5.6, 7.2], [2.97, 5.83, 4.11], [1.74, 0.23, 5.94], [5.56, 9.16, 3.41], [9.11, 3.96, 3.91], [7.9, 7.82, 7.81], [8.8, 7.64, 1.03], [3.08, 2.27, 2.41], [7.6, 4.94, 1.56], [0.2, 6.18, 5.06], [1.17, 4.61, 7.45], [8.34, 1.02, 10.0]], "Y": [[0.01, 2.02, 1.75], [5.94, 8.0, 10.67], [3.43, 10.01, 1.5], [0.29, 8.83, 3.23], [6.84, 2.56, 6.68], [3.01, 9.44, 8.77], [4.2, 4.64, 9.58], [10.48, 1.38, 7.8], [8.12, 10.51, 1.9], [8.18, 8.45, 4.94], [0.33, 7.28, 9.07]]}}, "density": {"method": "The volume that VASP's r²SCAN+rVV10 gave after the learned potential's quench.", "known_error": "It was 4% from the measured density (root mean square) in 45 oxide glasses and dense films.", "g_per_cm3": 3.55}, "thermal_conductivity": {"method": "Calculated by the harmonic theory of Allen and Feldman, in r²SCAN+rVV10 without spin, by our plane-wave PAW DFT code. That relaxed the cell's atoms again at its volume, to 0.003 eV/Å, and found its force constants by perturbation theory, at 500 eV and Γ. They were interpolated to 4×4×4 wavevectors, with the long-ranged forces of the Born charges. A mode's diffusivity sums its couplings to the others by the heat flux, and we gave that sum's delta function a Gaussian's standard deviation of 1.4 meV, which is four spacings of the lower half of the modes. The modes have Bose–Einstein statistics, and the structure is frozen at every temperature. Anharmonicity, the long free paths of sound waves, any electrons' heat and a film's interfaces are left out.", "known_error": "It usually reads low, and it failed its check on films. For about 55 bulk oxide glasses at room temperature, it gave a median 0.8 of the measured value, and 0.65 to 1.1 for eight in ten. About a quarter of those were measured as diffusivities, which we multiplied by our own heat capacities. For 19 oxide and nitride films the median was 0.8 too, but that range was 0.5 to 1.6, and it predicted the changes between one laboratory's films no better than assuming none. In–Zn and In–Ga–Zn oxides read 0.45 to 0.75, and no oxide of Hf or Zr could be checked. Other temperatures are nearly unchecked, and the cold values can be much lower still, as Si₃N₄'s was at 100 K.", "at_300_k_w_per_m_k": 0.914, "along_x_y_and_z_at_300_k_w_per_m_k": [0.955, 0.895, 0.893], "by_temperature_w_per_m_k": {"100 K": 0.443, "150 K": 0.625, "200 K": 0.754, "250 K": 0.847, "300 K": 0.914, "400 K": 1.0, "500 K": 1.05, "600 K": 1.09}}, "dielectric_response": {"method": "Perturbation theory in r²SCAN+rVV10 by our DFT code, on a shifted 2×2×2 mesh, with the ions' part from the harmonic modes at Γ. One soft mode can dominate that part in a cell.", "known_error": "These weren't themselves checked against measurements. In 356 oxide cells both constants were a median 2% above those of a method in VASP, whose static constant erred by about 25% against measured oxides. That one was 1.6 to 1.8 times too high for five of nine films with much La or Zr, and only 0.4 to 0.6 of the four highest measured constants, those of Nb₂O₅, SrTa₂O₆, LaLuO₃ and a bismuth borate.", "electronic_dielectric_constant": 2.92, "static_dielectric_constant": 9.04, "mean_born_charges_e": {"Al": 2.74, "O": -1.89, "Si": 3.21, "Y": 3.62}}, "run_times": ["r²SCAN+rVV10 relaxation, perturbation theory with a field and Allen–Feldman sums in our DFT code (99 atoms): 420 s on 16 vCPUs (AMD EPYC)."]}